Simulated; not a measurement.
{"formula": "Pr3AlN", "space_group": "Pm-3m", "property": "orbital make-up of the electronic states", "method": {"name": "r²SCAN+rVV10, with Löwdin's projections of the states", "program": "our DFT code", "known_error": "In our tests on 61 crystals, our DFT code and VASP agreed within 0.05 eV on a centre and 1 point on a share nine times in ten, but another choice of orbitals often changes a share by 10 to 60% of itself, and typically moves a centre by 0.1 eV, or by 0.3 for an early metal's d and 0.7 for a metal's p."}, "notes": ["Our DFT code projects the states on free atoms' orbitals, made orthogonal by Löwdin's method, and our own script averages over energy, so counts and shares are approximate.", "A shell's centre is the mean energy of the middle 80% of its filled states, over all its element's atoms, and its marks are the means around their 10% and 90% points. Its count includes its share of the bonds, so a formally empty shell has one too.", "What a shell has below the lowest energy that is counted, as in the 2s bands of N, O and F, is left out, so its count can be short.", "Energies are from the Fermi level, and states are counted down to −12 eV. A shell may have gaps between its marks, so its centre is a mean and needn't be a level. Weight in a distant band can pull a mark far out, and the centre too.", "Densities of states are of both spins, and are converged to about 5%, except beside narrow peaks and in dips. Those at the Fermi level are averaged over about 0.1 eV, so beside a steep edge they take in its tail.", "The rest of the states lies in shells that aren't named, such as most elements' outer s, or in no orbital, as between the atoms. Most metals' empty p shells aren't projected on, so their neighbours' counts and shares take in part of that weight.", "The d shell of Pr is wide enough to take in part of the neighbours' states, so its weight in the filled states and at the Fermi level can be too high.", "The remaining notes are on the crystal's structure and ground state.", "Pr is calculated as trivalent, with its 4f electrons held in the core, so their moment and levels are left out. Its PAW file is pslibrary's, regenerated with an added f projector that was set by agreement with VASP."], "values": {"filled_shells": {"Pr 5d": {"electrons_per_atom": 1.9, "centre_eV": -1.8, "lower_mark_eV": -4.3, "upper_mark_eV": -0.4}, "Al 3p": {"electrons_per_atom": 2.4, "centre_eV": -1.22, "lower_mark_eV": -2.1, "upper_mark_eV": -0.6}, "N 2p": {"electrons_per_atom": 4.0, "centre_eV": -3.04, "lower_mark_eV": -4.1, "upper_mark_eV": -1.9}}, "states_at_the_fermi_level_per_eV_per_atom": 0.36, "mean_states_per_eV_per_atom_in_ranges_from_the_fermi_level": {"−1.5 to 0 eV": 0.71, "−0.3 to 0 eV": 0.38, "0 to 0.3 eV": 0.38, "0 to 1.5 eV": 0.68}, "shares_at_the_fermi_level_percent": {"Pr 5d": 92, "N 2p": 2, "Al 3p": 2, "the rest": 4}, "states_at_the_fermi_level_per_eV_per_atom_of_its_element": {"Pr 5d": 0.55, "Al 3p": 0.035, "N 2p": 0.044}}, "structure": {"cell": {"a": 5.028}, "sites": [["Pr", "3c", 0, 0.5, 0.5], ["Al", "1a", 0, 0, 0], ["N", "1b", 0.5, 0.5, 0.5]], "relaxed_in": "r²SCAN+rVV10", "starting_structure": "a calculated one from the Materials Project"}, "ground_state": {"method": "r²SCAN+rVV10", "program": "our DFT code", "energy_above_hull_meV_per_atom": 0, "magnetic_order_without_4f_moments": "none"}, "notes_on_the_results": {"notes": ["Within 1.5 eV of the Fermi level the density of states, per eV and atom and averaged over about 0.1 eV, is highest (2.32) at the upper end of that range. Within 1.5 eV of the Fermi level it is lowest (0.36) at +0.05 eV."]}, "run_times": {"this_property": ["Our DFT code, r²SCAN+rVV10 single point with density of states (5 atoms, 7×7×7 k-mesh, 13×13×13 k-mesh for the density of states): 14 s on 4 vCPUs (AMD EPYC)."]}}